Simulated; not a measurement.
{"property": "formation energy and charge levels of a defect in a 2D semiconductor or insulator", "host": "monolayer HfSe₂ (1T)", "formula": "HfSe2", "defect": "Si on a site of Hf", "symbol": "Si_Hf", "series": ["Atoms on a site of Hf, in monolayer HfSe₂, with what is put in changing", "Monolayers with Si on the site of a cation, with the host changing"], "method": "Plane-wave PAW DFT in our DFT code, on a free-standing monolayer that repeats only in its plane, with no symmetry and no vibrations. r²SCAN+rVV10 made 72 rough relaxations in a cell of 36 sites at one k-point, from different sites, remade bonds, random moves and net spins, and from the lowest neutral shapes among 120 relaxations in a learned potential. The search had no starts from the learned potential PET-MAD. In 3,051 other cases its starts gave a neutral form over 0.1 eV (4% of a typical gap) below the other first starts' in 1.0%, and such a form of another defect in 2.4%. That test covered only neutral states. r²SCAN+rVV10 relaxed the lowest few at each charge in the main cell of 108 sites at Γ, and HSE06, which has no dispersion here, relaxed the lowest few of those, and each charge's shape at the next. r²SCAN+rVV10 also tried HSE06's lowest. rev-vdW-DF2 relaxed only r²SCAN+rVV10's lowest, or failing that HSE06's. Each of these three functionals has its own lattice, which is held. Forces were brought under 0.025 eV/Å. The charges from −2 to +2 were tried. The screened hybrid is a single point on HSE06's structure. It is r²SCAN with a share of exact exchange that follows the sheet's calculated screening, from 8% at short range to 100% at long range. Spin–orbit coupling is only in the values that name it, which are single points with any moment along the normal. Each listed charge's lowest state in the main cell was tested by our DFT code's search for lower electronic states. A charged cell is corrected to a lone defect by our own form of the dielectric-slab correction (after Komsa and others, Phys. Rev. X 4, 031044), with r²SCAN+rVV10's static polarisabilities and the far atoms' potentials.", "lab_check_and_known_error": "This kind missed its lab check for levels, sites and ionisation energies, and passed it for the type of doping. The levels were measured by tunnelling in Mo and W dichalcogenides on substrates, while these sheets are free, and are themselves uncertain by 0.1 to 0.35 eV. With spin–orbit shifts added, HSE06's one-electron levels missed 21 measured depths by 0.30 eV on average (14% of the gap, against a mark of 10%), mostly by being shallower, and ordered 87% of clearly different pairs rightly. Its charge transition levels missed 12 by 0.29 eV (15%), the screened hybrid's by 0.27 (14%), and both ordered only 55% rightly. HSE06 had the measured type of doping in 24 of 26 cases, and the site, shape or spin in 10 of 14, some of them measured on thicker crystals, and two hosts' ionisation energies missed by 3% on average. Before doubtful measurements were set aside those were 25 of 29, 10 of 15 and, for three hosts, 6%. No formation energy was checked against a measurement. In r²SCAN+rVV10, and mostly in Mo and W dichalcogenides, a cell about twice as large moved formation energies and levels by 0.02 eV on average (under 1% of the mean energy or gap), though a shallow carrier's can move by 0.2. In that functional VASP repeated 49 formation energies to 0.02 eV on average (0.7% of their mean size), and 99 levels to under 0.01 eV (0.3% of the gap). In 59 cases from across this kind, a search with three times the starts found an HSE06 state that was over 0.1 eV lower (4% of a typical gap) at 10 of 195 charges, by up to 0.85 eV, though at none in a Mo or W dichalcogenide.", "definitions": "A defect counts as named while its guests stay near their sites and no other atom leaves its own by most of a bond. Other defects of the same atoms, such as swaps, weren't searched in full. Charge transition levels are thermodynamic, between the lowest shapes and spins found at each charge, and include the weakly screened energy of charging a sheet in vacuum. Of the band gaps, only the screened hybrid's and G₀W₀'s have that energy too, so a level just beyond another method's edge (a negative depth) can be inside a free sheet's gap. The screened hybrid's depths can be a few tenths of an eV too large, as its gap is mostly wider than G₀W₀'s and lacks spin–orbit coupling. A substrate or a dielectric would narrow the gap, and make donors and acceptors shallower. A carrier spreads over the cell if its mean weight on the outer half of the atoms is over 60% of that on all. A charge that is only such a carrier isn't counted, and a method that doesn't hold a charge has no value for its levels. A defect that is positive at mid-gap acts as a donor, and one that is negative as an acceptor, while a neutral one may still be a deep trap. There two charges are given where a level lies within 0.1 eV, and a neutral defect's spread carrier counts as given up. The screening length is 2π times the in-plane polarisability. One-electron levels are Kohn–Sham eigenvalues above that method's valence band, aligned by the far atoms with no charge correction. They're among the ten bands on either side of the last filled one, less those that spread over the cell. Without spin or spin–orbit coupling each holds two electrons. HSE06's solid reservoirs have r²SCAN+rVV10's cells, which are scaled to its own minimum unless they hold layers, chains or molecules. In a limit that is rich in one of the host's elements, the monolayer sets the other's, and no further compound is considered. A method in which the monolayer is unstable against its elements has no such limits. Heights count from the bent sheet, and nearest atoms are in Å from the defect's middle, with z along the normal. Moments are Hirshfeld's. A small v is a vacancy.", "notes": ["Si_Hf(0) is counted, in r²SCAN+rVV10 and the runs that start from it, with another shape. There: One Si lies on a site of Hf, with 6 Se at 2.50 Å.", "In the screened hybrid the charge +2 is stable over less than 0.15 eV, which is within the method's error."], "host_values": {"lattice_constants_Å": {"HSE06": [3.771], "r²SCAN+rVV10": [3.755], "rev-vdW-DF2": [3.75]}, "bonds_in_HSE06_Å": {"Hf–Se": [2.68]}, "band_gap_eV": {"HSE06": 1.36, "screened hybrid": 2.06, "r²SCAN+rVV10": 0.95, "rev-vdW-DF2": 0.57, "r²SCAN+rVV10 with spin–orbit coupling": 0.78, "G₀W₀ from r²SCAN, on HSE06's structure": 2.03}, "valence_band_from_the_vacuum_eV": {"HSE06": -6.14, "screened hybrid": -6.49, "r²SCAN+rVV10": -5.9, "rev-vdW-DF2": -5.69, "r²SCAN+rVV10 with spin–orbit coupling": -5.71}, "static_screening_length_in_r²SCAN+rVV10_Å": 133.8, "formation_energy_eV_per_formula_unit": {"HSE06": -4.65, "r²SCAN+rVV10": -4.4, "rev-vdW-DF2": -3.82}}, "formation_energy_when_neutral_eV": {"caution": "Some of these results are doubtful; see the notes after them.", "from diamond-structure Si and hcp Hf": {"HSE06": 4.16, "r²SCAN+rVV10": 4.15, "rev-vdW-DF2": 3.73}, "on the two limits": "They are lower bounds, since a guest's own compounds with the host's elements may form first, which can raise them by several eV.", "Hf-rich, with Si from diamond-structure Si": {"HSE06": 4.16, "r²SCAN+rVV10": 4.15, "rev-vdW-DF2": 3.73}, "Se-rich, with Si from diamond-structure Si": {"HSE06": -0.49, "r²SCAN+rVV10": -0.25, "rev-vdW-DF2": -0.1}, "notes_on_the_results": {"caution": ["At the charge 0, r²SCAN+rVV10 has another shape or spin than HSE06, and rev-vdW-DF2 starts from that."]}}, "charge_with_the_Fermi_level_at_mid_gap": {"HSE06": "0", "screened hybrid": "0", "r²SCAN+rVV10": "0", "rev-vdW-DF2": "0"}, "charges_stable_within_the_gap": {"HSE06": [0, -1], "screened hybrid": [2, 0, -1, -2]}, "charge_transition_levels": [{"transition": "(+2/+1)", "caution": "Some of these results are doubtful; see the notes after them.", "from_the_vacuum_eV": {"HSE06": -6.15, "screened hybrid": -6.32}, "above_the_valence_band_eV": {"HSE06": -0.02, "screened hybrid": 0.18}, "below_the_conduction_band_eV": {"HSE06": 1.38, "screened hybrid": 1.88}, "notes_on_the_results": {"caution": ["At the charge +1 the carrier is lower when spread over the cell in HSE06, where a higher state that holds it is counted. In HSE06 the charge +1 is never the lowest (negative U)."]}}, {"transition": "(+1/0)", "caution": "Some of these results are doubtful; see the notes after them.", "from_the_vacuum_eV": {"HSE06": -6.53, "screened hybrid": -6.58}, "above_the_valence_band_eV": {"HSE06": -0.4, "screened hybrid": -0.08}, "below_the_conduction_band_eV": {"HSE06": 1.76, "screened hybrid": 2.14}, "notes_on_the_results": {"caution": ["At the charge 0, r²SCAN+rVV10 has another shape or spin than HSE06, and rev-vdW-DF2 starts from that. At the charge +1 the carrier is lower when spread over the cell in HSE06, where a higher state that holds it is counted. In HSE06 the charge +1 is never the lowest (negative U)."]}}, {"transition": "(0/-1)", "caution": "Some of these results are doubtful; see the notes after them.", "from_the_vacuum_eV": {"HSE06": -5.0, "screened hybrid": -5.05, "r²SCAN+rVV10": -5.12, "rev-vdW-DF2": -5.25, "r²SCAN+rVV10 with spin–orbit coupling": -5.11}, "above_the_valence_band_eV": {"HSE06": 1.13, "screened hybrid": 1.45, "r²SCAN+rVV10": 0.78, "rev-vdW-DF2": 0.44, "r²SCAN+rVV10 with spin–orbit coupling": 0.61}, "below_the_conduction_band_eV": {"HSE06": 0.23, "screened hybrid": 0.61, "r²SCAN+rVV10": 0.17, "rev-vdW-DF2": 0.13, "r²SCAN+rVV10 with spin–orbit coupling": 0.17}, "notes_on_the_results": {"caution": ["At the charge 0, r²SCAN+rVV10 has another shape or spin than HSE06, and rev-vdW-DF2 starts from that."]}}, {"transition": "(-1/-2)", "from_the_vacuum_eV": {"HSE06": -4.71, "screened hybrid": -4.74, "r²SCAN+rVV10": -4.75, "rev-vdW-DF2": -4.92, "r²SCAN+rVV10 with spin–orbit coupling": -4.74}, "above_the_valence_band_eV": {"HSE06": 1.43, "screened hybrid": 1.76, "r²SCAN+rVV10": 1.15, "rev-vdW-DF2": 0.77, "r²SCAN+rVV10 with spin–orbit coupling": 0.98}, "below_the_conduction_band_eV": {"HSE06": -0.07, "screened hybrid": 0.3, "r²SCAN+rVV10": -0.2, "rev-vdW-DF2": -0.21, "r²SCAN+rVV10 with spin–orbit coupling": -0.19}}, {"transition": "(+2/0)", "caution": "Some of these results are doubtful; see the notes after them.", "from_the_vacuum_eV": {"HSE06": -6.34, "screened hybrid": -6.45, "r²SCAN+rVV10": -6.42, "rev-vdW-DF2": -6.3, "r²SCAN+rVV10 with spin–orbit coupling": -6.41}, "above_the_valence_band_eV": {"HSE06": -0.21, "screened hybrid": 0.05, "r²SCAN+rVV10": -0.52, "rev-vdW-DF2": -0.61, "r²SCAN+rVV10 with spin–orbit coupling": -0.7}, "below_the_conduction_band_eV": {"HSE06": 1.57, "screened hybrid": 2.01, "r²SCAN+rVV10": 1.48, "rev-vdW-DF2": 1.18, "r²SCAN+rVV10 with spin–orbit coupling": 1.48}, "notes_on_the_results": {"caution": ["At the charge 0, r²SCAN+rVV10 has another shape or spin than HSE06, and rev-vdW-DF2 starts from that."]}}], "agreement_of_the_methods": "HSE06, r²SCAN+rVV10 and rev-vdW-DF2 agree on the sign of the formation energy from the elements, and span 0.43 eV, or 10% of the largest. HSE06, screened hybrid, r²SCAN+rVV10 and rev-vdW-DF2 agree on its charge at mid-gap. From the vacuum, the 2 functionals' (+2/+1) levels span 0.17 eV, or 12% of HSE06's gap. From the vacuum, the 2 functionals' (+1/0) levels span 0.05 eV, or 4% of HSE06's gap. From the vacuum, the 4 functionals' (0/-1) levels span 0.25 eV, or 18% of HSE06's gap. From the vacuum, the 4 functionals' (-1/-2) levels span 0.21 eV, or 15% of HSE06's gap. From the vacuum, the 4 functionals' (+2/0) levels span 0.15 eV, or 11% of HSE06's gap.", "states": [{"charge": 2, "method": "HSE06", "net_spin_μB": 0, "structure": "One Si lies 0.11 Å along the normal and 0.75 Å sideways from a site of Hf, with 4 Se at 2.29 (×2) and 2.30 (×2) Å and 1 Hf at 3.22 Å. From it, that site's other neighbours are 2 Se at 3.63 and 4.11 Å. Of the host's atoms, these have drawn together: Se–Se from 3.77 to 2.39 Å. Of the host's atoms, these have drawn apart: Hf–Se from 2.68 to 3.31 Å. The sheet bends by 0.3 Å across the cell.", "Bader_charges_e": ["Si +2.18"], "one_electron_levels_in_the_gap_eV": {"HSE06": [], "r²SCAN+rVV10 with spin–orbit coupling": ["0.74 (×2): empty"]}, "charge_correction_eV": 1.72, "nearest_atoms": ["Si 0.00 0.00 0.10", "Se 0.87 -1.79 -1.05", "Se 0.88 1.79 1.23", "Se -1.29 0.94 -1.53", "Se -1.24 -1.05 1.72", "Se 2.75 1.07 -2.00", "Hf -3.22 -0.05 0.12", "Hf -1.19 3.24 -0.01", "Se 3.62 -1.20 1.64", "Hf -1.18 -3.35 0.15", "Hf 2.71 3.12 -0.48", "Hf 4.55 0.04 -0.58", "Hf 2.79 -3.40 0.10", "Se -3.01 2.14 1.62", "Se -3.01 -2.23 -1.42"], "next_states_found": [{"higher_by_eV": {"HSE06": 0.07}, "net_spin_μB": 0, "structure": "One Si lies 0.69 Å along the normal and 0.44 Å sideways from a site of Hf, with 4 Se at 2.27 and 2.31 (×3) Å. From it, that site's other neighbours are 2 Se at 3.64 and 4.06 Å. Of the host's atoms, these have drawn together: Se–Se from 3.77 to 2.39 Å. Of the host's atoms, these have drawn apart: Hf–Se from 2.68 to 3.50 Å. The sheet bends by 0.4 Å across the cell."}]}, {"charge": 1, "method": "HSE06", "net_spin_μB": 1, "structure": "One Si lies 0.07 Å along the normal and 0.74 Å sideways from a site of Hf, with 4 Se at 2.29 (×3) and 2.31 Å and 1 Hf at 3.24 Å. From it, that site's other neighbours are 2 Se at 3.55 and 3.57 Å. The sheet bends by 0.2 Å across the cell.", "largest_moments_μB": ["Se 0.50", "Se 0.08", "Se 0.07"], "Bader_charges_e": ["Si +2.17"], "one_electron_levels_in_the_gap_eV": {"HSE06": ["0.38: down, empty, 86% on Se, 13% on Hf"]}, "charge_correction_eV": 0.43, "nearest_atoms": ["Si 0.00 0.00 0.05", "Se 0.79 -1.80 -1.16", "Se 0.82 1.79 1.24", "Se -1.29 0.97 -1.57", "Se -1.26 -1.05 1.65", "Se 2.80 1.04 -1.86", "Se 3.00 -1.14 1.61", "Hf -3.24 -0.03 0.06", "Hf -1.20 3.26 -0.04", "Hf -1.20 -3.34 0.09", "Hf 2.71 3.10 -0.38", "Hf 4.54 -0.01 -0.29", "Hf 2.74 -3.29 0.13", "Se -3.04 2.15 1.57", "Se -3.04 -2.22 -1.49"]}, {"charge": 0, "method": "HSE06", "net_spin_μB": 0, "structure": "One Si lies 0.73 Å along the normal and 0.36 Å sideways from a site of Hf, with 4 Se at 2.30 (×2) and 2.33 (×2) Å. From it, that site's other neighbours are 2 Se at 3.56 Å. The sheet bends by 0.2 Å across the cell.", "Bader_charges_e": ["Si +2.14"], "one_electron_levels_in_the_gap_eV": {"HSE06": [], "r²SCAN+rVV10 with spin–orbit coupling": ["0.52 (×2): empty"]}, "nearest_atoms": ["Si 0.00 0.00 -0.63", "Se -1.19 -0.68 1.25", "Se 1.97 1.14 -1.12", "Se 0.37 -2.04 -1.63", "Se -1.57 1.34 -1.64", "Se 0.18 2.54 1.85", "Se 2.29 -1.11 1.86", "Hf -3.50 0.21 -0.02", "Hf -1.57 -3.14 -0.02", "Hf 4.01 0.07 0.41", "Hf 2.06 3.44 0.40", "Hf -1.52 3.50 0.22", "Hf 2.27 -3.06 0.23", "Se -3.44 -1.99 -1.56"], "next_states_found": [{"higher_by_eV": {"HSE06": 0.03}, "net_spin_μB": 0, "structure": "One Si lies on a site of Hf, with 6 Se at 2.49 Å."}, {"higher_by_eV": {"HSE06": 0.21}, "net_spin_μB": 0, "structure": "One Si lies 0.67 Å sideways from a site of Hf, with 4 Se at 2.30 (×2) and 2.32 (×2) Å and 1 Hf at 3.29 Å. From it, that site's other neighbours are 2 Se at 3.45 Å. The sheet bends by 0.2 Å across the cell."}]}, {"charge": -1, "method": "HSE06", "net_spin_μB": 1, "structure": "One Si lies on a site of Hf, with 6 Se at 2.53 Å.", "largest_moments_μB": ["Si 0.14", "Hf 0.06", "Hf 0.06", "Hf 0.06", "Hf 0.06", "Hf 0.06", "Hf 0.06"], "Bader_charges_e": ["Si +1.45"], "one_electron_levels_in_the_gap_eV": {"HSE06": ["0.75: up, filled, 44% on Hf, 43% on Se, 13% on Si", "1.12: down, empty, 49% on Hf, 41% on Se, 11% on Si"], "r²SCAN+rVV10 with spin–orbit coupling": ["0.38: filled", "0.56: empty"]}, "charge_correction_eV": 0.45, "nearest_atoms": ["Si 0.00 0.00 0.01", "Se -1.79 1.03 -1.46", "Se 1.79 1.03 -1.46", "Se 0.00 -2.06 -1.46", "Se 1.79 -1.03 1.48", "Se 0.00 2.07 1.47", "Se -1.79 -1.03 1.48", "Hf 1.87 -3.24 0.01", "Hf -1.87 3.24 0.00", "Hf 3.74 0.00 0.01", "Hf -1.87 -3.24 0.01", "Hf 1.87 3.24 0.00", "Hf -3.74 0.00 0.01"]}, {"charge": -2, "method": "HSE06", "net_spin_μB": 0, "structure": "One Si lies on a site of Hf, with 6 Se at 2.60 (×5) and 2.61 Å.", "Bader_charges_e": ["Si +1.09"], "one_electron_levels_in_the_gap_eV": {"HSE06": ["0.73: filled, 44% on Se, 41% on Hf, 15% on Si"], "r²SCAN+rVV10 with spin–orbit coupling": ["0.42 (×2): filled"]}, "charge_correction_eV": 1.77, "nearest_atoms": ["Si 0.00 0.00 0.00", "Se 0.00 -2.13 -1.48", "Se 1.85 1.07 -1.48", "Se 1.85 -1.06 1.48", "Se -1.85 1.07 -1.48", "Se 0.00 2.14 1.48", "Se -1.85 -1.06 1.48", "Hf 1.86 -3.22 0.00", "Hf -1.87 -3.22 0.00", "Hf 3.72 0.01 0.00", "Hf -1.87 3.23 0.00", "Hf 1.86 3.23 0.00", "Hf -3.73 0.01 0.00"]}], "lowest_neutral_shapes_of_the_search": [{"method": "r²SCAN+rVV10, roughly, in the small cell", "above_the_lowest_eV": 0.0, "net_spin_μB": 0, "structure": "One Si lies on a site of Hf, with 6 Se at 2.50 (×4) and 2.52 (×2) Å."}, {"method": "r²SCAN+rVV10, roughly, in the small cell", "above_the_lowest_eV": 0.15, "net_spin_μB": 0, "structure": "One Si lies 0.73 Å along the normal and 0.36 Å sideways from a site of Hf, with 4 Se at 2.30 (×2) and 2.35 (×2) Å. From it, that site's other neighbours are 2 Se at 3.48 Å."}], "run_times": ["r²SCAN+rVV10 single point in our DFT code (36 atoms): 17 s on 4 vCPUs (AMD EPYC).", "r²SCAN+rVV10 rough relaxations of the search, up to eight in turn, in our DFT code, 15 runs (36 atoms): 34 to 728 s each on 4 vCPUs (AMD EPYC 9755).", "relaxations with a learned potential, and not DFT (36 atoms): 2 s on one shared H100.", "r²SCAN+rVV10 single point in our DFT code, 6 runs (108 atoms): 53 to 232 s each on 16 vCPUs (AMD EPYC, AMD EPYC 9755, Intel Xeon 6975P-C).", "r²SCAN+rVV10 relaxation in our DFT code, 12 runs (108 atoms): 190 to 827 s each on 16 vCPUs (AMD EPYC 9755).", "HSE06 single point in our DFT code (108 atoms): 14 s on one H200.", "HSE06 relaxation in our DFT code, 12 runs (108 atoms): 14 to 48 s each on one H100.", "HSE06 search for a lower electronic state in our DFT code, 7 runs (108 atoms): 48 to 96 s each on one H100.", "r²SCAN+rVV10 search for a lower electronic state in our DFT code, 6 runs (108 atoms): 519 to 601 s each on 16 vCPUs (AMD EPYC 9755, Intel Xeon 6975P-C).", "screened hybrid single point in our DFT code (108 atoms): 35 s on one H200.", "screened hybrid single point with a search for a lower electronic state in our DFT code, 5 runs (108 atoms): 59 to 148 s each on one H100.", "rev-vdW-DF2 single point in our DFT code (108 atoms): 38 s on 16 vCPUs (AMD EPYC).", "rev-vdW-DF2 relaxation with a search for a lower electronic state in our DFT code, 5 runs (108 atoms): 154 to 759 s each on 16 vCPUs (AMD EPYC 9755).", "r²SCAN+rVV10 spin–orbit single point in our DFT code (108 atoms): 21 s on one H100.", "r²SCAN+rVV10 spin–orbit single point with a search for a lower electronic state in our DFT code, 4 runs (108 atoms): 27 to 49 s each on one H100."]}